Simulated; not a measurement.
{"formula": "Sn4P3", "space_group": "R-3m", "property": "surface energy and work function", "of": {"face": "(1 0 -1 1)", "terminations": ["Sn, with P at 1.02 Å and P at 1.50 Å beneath it as cut", "Sn, with P at 1.00 Å and Sn at 1.45 Å beneath it as cut"]}, "method": {"name": "r²SCAN on a slab", "program": "dft", "known_error": "In our r²SCAN tests, work functions were 0.2 eV too low on average and up to 0.7 (37 faces of 16 crystals), and five elements' mean surface energies within 21% of measurement; compounds' are untested."}, "notes": ["The surface stress is rough: in our test on one face of a metal, it went from 0.8 to 1.9 N/m with the mesh and the thickness.", "The cut isn't flat, but goes round some atoms.", "The cut breaks 14.7 Sn–P (2.67 to 2.96 Å) and 4.2 Sn–Sn (3.30 Å) bonds per nm², for the two new faces together.", "The slab's two sides differ, so its energy and stress are their means, and any pair of numbers is in the order of the terminations.", "The slab is bare and stoichiometric. A learned potential (PET-OMat) chose its cut and starting positions, from which r²SCAN relaxed it, with its middle held. A reconstruction may have been missed, and no other thickness was tried.", "The values leave out spin–orbit coupling.", "The remaining notes are on the crystal's structure and ground state.", "r²SCAN puts grey tin, the reference for Sn, about 0.1 eV per atom too far below white tin, the metal (against the real difference in Mehl et al., arXiv:2010.07168). So a metal's formation energy can be about 0.1 eV too high for each Sn atom, as our fit to measured intermetallics also finds, with a wide scatter. That changes its energy above the hull only where elemental Sn is a competing phase."], "structure": {"cell": {"a": 3.987, "c": 35.571}, "sites": [["Sn", "6c", 0, 0, 0.1334], ["Sn", "6c", 0, 0, 0.2898], ["P", "3a", 0, 0, 0], ["P", "6c", 0, 0, 0.4289]], "relaxed_in": "r²SCAN", "starting_structure": "a calculated one from the Materials Project", "slab": {"atoms": 28, "thickness_A": 13.7, "surface_cell": {"a": 3.99, "b": 12.08, "gamma": 99.5}}}, "values": {"mean_surface_energy_J_per_m2": 0.47, "work_function_eV": [4.56, 4.24], "mean_tensile_surface_stress_averaged_over_directions_N_per_m": 0.7, "outer_atoms_move_out_from_slab_middle_A": [{"Sn": -0.24}, {"Sn": -0.19}]}, "ground_state": {"method": "r²SCAN", "program": "dft", "energy_above_hull_meV_per_atom": 35, "magnetic_order": "none"}, "notes_on_the_results": {"notes": ["Another cut of this face gives 0.49 J/m²."]}, "run_times": {"this_property": ["The learned potential PET-OMat, first guess at the structure, which DFT may not use (7 atoms): 16 s on 4 vCPUs (Intel Xeon).", "The learned potential PET-OMat, screening and relaxations of candidate slabs, 3 runs (at most 112 atoms): from 51 s (1 face) to 2.8 min (15 faces) on 16 vCPUs, summing to 4.7 min.", "r²SCAN relaxation in a fixed cell (7 atoms, 100 k-points, cell with vacuum, 5 steps): 17 s on 4 vCPUs (Intel Xeon).", "r²SCAN relaxation in a fixed cell, 3 runs (28 atoms, 30 k-points, cell with vacuum, 6 steps): 38 to 89 s each on 16 vCPUs (AMD EPYC), summing to 3.2 min.", "r²SCAN single point, 4 runs (7 atoms): from 14 s (196 k-points, cell with vacuum) to 47 s (1,330 k-points) on 4 vCPUs, summing to 1.9 min.", "r²SCAN single point, 3 runs (28 atoms, 70 k-points, cell with vacuum): 48 to 93 s each on 16 vCPUs (AMD EPYC), summing to 3.2 min.", "Together these used 3.1 vCPU-hours.", "These runs were for 4 cuts of its faces together."]}}